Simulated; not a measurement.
{"formula": "GaP", "space_group": "P4_2/mnm", "property": "lattice thermal conductivity", "of": {"temperature_K": 300}, "method": {"name": "the phonons' Boltzmann equation with three-phonon, four-phonon and isotope scattering, and wave-like tunnelling between branches, on forces from r²SCAN", "program": "The DFT code, phono3py 4.13 and FourPhonon 1.3, with our own scripts for the force constants", "known_error": "In our test of r²SCAN near 300 K on 44 crystals that are bonded in three dimensions, it lay typically 13% above single crystals' measured values and 50% above polycrystals', and one in ten was off by a factor of 2."}, "notes": ["The conductivity is a mean over directions, for the perfect lattice as it is at 0 K, whether or not that survives to this temperature.", "The force constants were fitted to the forces in 90 randomly displaced supercells, with Born charges found by perturbation theory with r²SCAN.", "The strongest bonds set the cubic forces' share, which says little of a loosely held atom.", "The carriers' medians are weighted by the heat that each mode carries, and that of the free path needn't be the product of the other two. These medians follow whichever modes still carry the heat, so more scattering can raise them.", "Branches are counted from the lowest at each wavevector.", "The phonons' mesh has 1,377 wavevectors, and a listed mode's share of the heat is that of all its equivalent wavevectors together. The modes nearest Γ also stand for the longer waves that the mesh misses, so their shares, and those of the lowest frequencies, depend on the mesh.", "The grains' walls are taken to scatter every phonon. The values by axis within one grain include tunnelling.", "Wavevectors q are in the reciprocal axes of the conventional cell.", "The remaining notes are on the crystal's structure and ground state.", "The gap in r²SCAN is typically 20 to 30% too narrow, by our tests."], "values": {"conductivity_W_per_m_K": 54, "conductivity_by_axis_W_per_m_K": {"a": 47, "b": 47, "c": 67}, "isotopically_pure_conductivity_W_per_m_K": 56, "conductivity_in_100_nm_grains_W_per_m_K": 14, "conductivity_by_axis_within_one_100_nm_grain_W_per_m_K": {"a": 12, "b": 12, "c": 18}, "frequency_below_which_heat_is_carried_in_100_nm_grains_cm-1": {"50%": 92, "90%": 161}, "percent_of_heat_by_the_lowest_three_branches_in_100_nm_grains": 43, "lattice_thermal_diffusivity_mm2_per_s": 31, "isochoric_heat_capacity_MJ_per_m3_K": 1.7, "heat_carriers": {"median_free_path_nm": 540, "median_speed_km_per_s": 3.1, "median_lifetime_ps": 150, "percent_of_heat_capacity_that_carries_half_the_heat": 0.99}, "frequency_below_which_heat_is_carried_cm-1": {"50%": 56, "90%": 119}, "percent_of_heat_by_frequency_cm-1": {"0 to 20": 10, "20 to 40": 22, "40 to 60": 22, "60 to 80": 20, "80 to 100": 11, "100 to 120": 6, "120 to 140": 4, "140 to 160": 3, "over 160": 3}, "percent_of_heat_by_branch": {"1": 23, "2": 35, "3": 7, "4": 18, "5": 4, "6": 4, "7 to 24": 10}, "modes_that_carry_the_most_heat": [{"branch": 2, "at": "q = (1/9, 0, 0)", "equivalent_wavevectors": 4, "frequency_cm-1": 18, "speed_km_per_s": 3.2, "lifetime_ps": 1700, "percent_of_heat": 4.3}, {"branch": 4, "at": "q = (1/9, 1/9, 1/17)", "equivalent_wavevectors": 8, "frequency_cm-1": 55, "speed_km_per_s": 5.8, "lifetime_ps": 260, "percent_of_heat": 3.2}, {"branch": 2, "at": "q = (1/9, 0, 1/17)", "equivalent_wavevectors": 8, "frequency_cm-1": 26, "speed_km_per_s": 3.4, "lifetime_ps": 600, "percent_of_heat": 3.0}, {"branch": 2, "at": "q = (0, 0, 1/17)", "equivalent_wavevectors": 2, "frequency_cm-1": 17, "speed_km_per_s": 3.3, "lifetime_ps": 1800, "percent_of_heat": 2.1}, {"branch": 1, "at": "q = (0, 0, 1/17)", "equivalent_wavevectors": 2, "frequency_cm-1": 17, "speed_km_per_s": 3.3, "lifetime_ps": 1800, "percent_of_heat": 2.1}, {"branch": 2, "at": "q = (1/9, 1/9, 0)", "equivalent_wavevectors": 4, "frequency_cm-1": 26, "speed_km_per_s": 3.2, "lifetime_ps": 890, "percent_of_heat": 2.0}, {"branch": 2, "at": "q = (1/9, 1/9, 1/17)", "equivalent_wavevectors": 8, "frequency_cm-1": 32, "speed_km_per_s": 3.4, "lifetime_ps": 440, "percent_of_heat": 1.9}, {"branch": 2, "at": "q = (2/9, 1/9, 1/17)", "equivalent_wavevectors": 16, "frequency_cm-1": 46, "speed_km_per_s": 3.3, "lifetime_ps": 260, "percent_of_heat": 1.8}], "heat_capacity_weighted_anharmonic_linewidth_percent_of_frequency": 0.69, "cubic_forces_at_classical_thermal_displacements_percent_of_harmonic": 17, "four_phonon_percent_of_heat_carrying_phonons_scattering": 12, "tunnelling_percent_of_conductivity": 0}, "measured": ["Measured on GaP (F-43m): thermal conductivity 110 W/(m K) (300 K).", "Measured on GaP (cubic, F-43m): thermal conductivity 0.77 W/(cm K) (300 K).", "Measured on GaP (F-43m): thermal conductivity 0.77 W/(cm K) (300 K, n-type).", "Measured on GaP (cubic, F-43m): thermal conductivity 75.2 W/(m K) (298 K).", "Measured on GaP (F-43m): thermal conductivity 100 W/(m K) (300 K).", "Measured on GaP (F-43m): thermal conductivity 75.2 W/(m K) (300 K).", "Measured on GaP (F-43m): thermal conductivity 79.5 W/(m K) (298 K)."], "structure": {"cell": {"a": 6.655, "c": 3.859}, "sites": [["Ga", "4f", 0.1758, 0.1758, 0], ["P", "4g", 0.1832, 0.8168, 0]], "relaxed_in": "r²SCAN", "starting_structure": "a calculated one from the Alexandria database"}, "ground_state": {"method": "r²SCAN", "program": "dft", "energy_above_hull_meV_per_atom": 91, "magnetic_order": "none"}, "notes_on_the_results": {"notes": ["The conductivity would be 16% higher without four-phonon scattering, and 3% lower in the relaxation-time approximation.", "Our own correction for the longest sound waves, which phono3py's mesh samples poorly, gives 11% of the conductivity.", "By the fitted force constants, the lowest optical mode at Γ is 32 cm⁻¹, moving the atoms mostly perpendicular to c, with 68% of its kinetic energy on Ga and 32% on P; and the lowest mode of the waves that double the cell, at X, is 64 cm⁻¹, moving the atoms mostly along c, with 71% of its kinetic energy on Ga and 29% on P. Under 40 cm⁻¹ the fit can be off by tens of cm⁻¹, and can hide a weak instability. A mode can be low because its atoms are heavy, so these shares needn't show which atom is held most loosely.", "A separate calculation of its harmonic spectrum, by frozen waves, found no imaginary mode at its own wavevectors.", "The remaining notes are on the crystal's structure and ground state.", "The crystal lies 91 meV per atom above another structure of this formula, a measured one (COD 9008846) in space group F-43m."]}, "run_times": {"this_property": ["Drawing of randomly displaced supercells: 1 s on 4 vCPUs (AMD EPYC).", "r²SCAN single point, 60 runs: from 5 s (40 atoms, 2×2×2 k-mesh) to 20 s (40 atoms, 3×3×3 k-mesh) on 16 vCPUs (AMD EPYC), summing to 8.8 min.", "r²SCAN single point, 34 runs: from 9 s (24 atoms, 15 k-points) to 26 s (32 atoms, 12 k-points) on 4 vCPUs (AMD EPYC), summing to 11 min.", "r²SCAN DFPT permittivity and Born charges with their ground state (8 atoms, 80 k-points, 360-point k-mesh for the density and further k-points of its own for the field's response): 63 s on 4 vCPUs (AMD EPYC).", "phono3py and FourPhonon, phonon Boltzmann transport with three-phonon scattering and randomly sampled four-phonon processes, after a fit of force constants to given forces (8 atoms, 1,377 three-phonon q-points): 3.6 min on 16 vCPUs (Intel Xeon).", "Together these used 4.1 vCPU-hours."]}}